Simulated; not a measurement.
{"formula": "Ho6CoTe2", "space_group": "P-62m", "property": "vacancy", "of": {"defect": "Ho vacancy", "site": ["Ho", "3f", 0.3986, 0, 0], "charge": 0}, "method": {"name": "r²SCAN+rVV10 supercell, relaxed in a fixed cell", "program": "our DFT code", "known_error": "In 25 pure metals the vacancy's energy was 0.3 eV from the measured one on average and up to 1.1 eV off; no alloy or metallic compound was checked, and of magnetic compounds only two oxides, whose O vacancies were 0.3 and 0.9 eV too high."}, "notes": ["It is in a ferromagnetic supercell of 54 atoms that repeats every 11.3 Å.", "The 4f electrons of Ho are held in the core, so their moments are left out, and their number can't change beside a vacancy.", "An element's sites are numbered in the order in which the structure lists them.", "The values leave out spin–orbit coupling.", "The remaining notes are on the crystal's structure and ground state.", "Ho is calculated as trivalent, with its 4f electrons held in the core, so their moment and levels are left out. Its PAW file is pslibrary's, regenerated with an added f projector that was set by agreement with VASP.", "The ground state's values with spin–orbit coupling are our DFT code's without it, plus the changes that VASP finds in r²SCAN, since our DFT code can't add it with our PAW files that hold 4f electrons in the core.", "r²SCAN+rVV10 can give a metal moments that are too large, or that the real one lacks, and can choose the wrong order."], "caution": "Some of these results are doubtful; see the notes after them.", "structure": {"cell": {"a": 8.214, "c": 3.91}, "sites": [["Ho", "3f", 0.3986, 0, 0], ["Ho", "3g", 0.7652, 0, 0.5], ["Co", "1a", 0, 0, 0], ["Te", "2d", "1/3", "2/3", 0.5]], "relaxed_in": "r²SCAN+rVV10", "starting_structure": "a calculated one from the Materials Project"}, "values": {"formation_energy_with_its_atom_put_in_its_element_eV": 1.37, "the_same_with_no_atom_moved_eV": 1.86, "element_as": "hcp Ho (space group P6_3/mmc, with weak ferromagnetic 5d moments in r²SCAN+rVV10; another order or stacking of that metal may lie slightly lower)", "change_of_net_moment_without_4f_moments_muB": null}, "ground_state": {"method": "r²SCAN+rVV10", "program": "our DFT code", "energy_above_hull_meV_per_atom": null, "magnetic_order_without_4f_moments": "ferromagnetic", "kind_of_order_is_decided_in_this_method": false}, "notes_on_the_results": {"notes": ["Of the sites that DFT relaxed, the cheapest is Ho1.", "Relaxing moves the nearest atoms: 4 Te by 0.03 Å outwards; 1 Co by 0.39 Å outwards; 6 Ho by 0.03 to 0.15 Å inwards. The distances that shorten by 0.4 Å or more, to under 3.6 Å, are 2 Co–Ho from 3.27 to 2.81 Å.", "The defect could be counted from the undistorted perfect supercell, which has 11.5 μB, or from the one relaxed without it, which has 9.4, so its moment is unsure.", "A learned potential (PET-OMat) gave DFT its first guesses, and found no other low minimum by pushing the atoms around this vacancy. From the undistorted crystal, DFT reached the same energy. Also relaxed: Ho2, 0.54 eV higher (its largest move is Co's 0.40 Å). That comparison is only on the relaxation's coarser k-points.", "The crystal lies above a mixture that has elemental Ho, so Ho's chemical potential in it may be above the element's, which would raise the energy by as much.", "The remaining notes are on the crystal's structure and ground state.", "The magnetic order is undecided, since the lowest states are too close to rank with confidence.", "Its lanthanide's own metal may have a lower magnetic order or stacking than we have counted, which could raise the energy above the hull slightly."]}, "run_times": {"this_property": ["The learned potential PET-OMat, relaxations of a supercell with a vacancy (53 atoms, 2 defect positions): 37 s on 16 vCPUs (Intel Xeon).", "Our DFT code, r²SCAN+rVV10 relaxation in a fixed cell, 5 runs (3×3×3 k-mesh, spin-polarised): from 13 min (53 atoms, 8 steps) to 22 min (54 atoms, 6 steps) on 16 vCPUs (Intel Xeon), summing to 96 min.", "Our DFT code, r²SCAN+rVV10 single point, 5 runs (spin-polarised): from 1.9 min (9 atoms, 750 k-points) to 62 min (54 atoms, 5×5×5 k-mesh) on 16 vCPUs (Intel Xeon), summing to 2.2 h.", "Our DFT code, r²SCAN+rVV10 single point (9 atoms, 162 k-points, spin-polarised): 88 s on 4 vCPUs (Intel Xeon).", "Together these used 61 vCPU-hours.", "Its runs, timed or not, include those on the perfect crystal, but not any shared ones behind its element's energy."]}}